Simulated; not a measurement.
{"series": "HfO2 with n Ca on cation sites and 2n Nb on cation sites, in a cell of 32 formula units, stress-free", "what_changes": "the number n", "about": "These values are gathered from the members' own records, and the series may have further members that aren't given here. A pair of members is compared in the methods that have both. The methods disagree on it if two put it in opposite orders, each by more than any stated margin, and it's otherwise too close to tell if one is within that margin. Signs are counted likewise. A percentage is null where the mean size is within the margin. Agreement between methods doesn't show that they're right.", "quantities": [{"quantity": "the monoclinic (P2₁/c) phase's energy over the polar phase's, in meV per formula unit", "methods_and_checks": ["DFT, from structures that the learned potential PET-MAD proposed. Each semilocal functional has its own relaxations, and any other method is a single point on those of r²SCAN+rVV10. The nearest checks against measurements follow, for r²SCAN+rVV10. The tetragonal phase's energy over the monoclinic's at 0 K, against the heats of that change in hot HfO2 and ZrO2: 28% too high on 2 values (mark 30%); the change is 98% off. This missed our marks. Whether the dopants with which one lab found a high remanent polarisation (Y, La, Sr, Ba, Nd, Sm and Er) favour polar over monoclinic HfO2, at 6.25%, more than those with a low one (Al, Ga, In, Mg, Co and Ni): 42 of 42 pairs go the right way. This met our marks. The order within either group wasn't tested. Which way HfO2's phases move with more Y, Sr, Ba, Mg or Ce, against experiment: 5 of 6 go the right way. This met our marks. The wrong one is Mg's."], "members": [{"member": "n = 0 (Hf32O64)", "r²SCAN+rVV10": -44.2, "r²SCAN": -61.7, "PBEsol": -60.8, "LDA": -49.6, "HSE06": -69.3, "RPA@r²SCAN": -45.1}, {"member": "n = 1 (Hf29Nb2CaO64)", "r²SCAN+rVV10": -40.6, "r²SCAN": -57.4, "PBEsol": -57.1, "LDA": -46.3, "HSE06": -65.2}, {"member": "n = 2 (Hf26Nb4Ca2O64)", "r²SCAN+rVV10": -59.8, "r²SCAN": -74.9, "PBEsol": -74.6, "LDA": -64.0, "HSE06": -83.2}], "agreement": {"margin": 2.0, "all methods": {"on_each_member's_sign": {"agree": 3, "disagree": 0}, "on_each_pair's_order": {"agree": 3, "disagree": 0}}, "r²SCAN against r²SCAN+rVV10": {"on_each_member's_sign": {"agree": 3, "disagree": 0}, "on_each_pair's_order": {"agree": 3, "disagree": 0}, "mean_difference": -16.5, "mean_absolute_difference_as_percent_of_the_mean_size": 34.2, "mean_absolute_difference_in_changes_between_members_as_percent_of_their_mean_size": 12.5}, "PBEsol against r²SCAN+rVV10": {"on_each_member's_sign": {"agree": 3, "disagree": 0}, "on_each_pair's_order": {"agree": 3, "disagree": 0}, "mean_difference": -16.0, "mean_absolute_difference_as_percent_of_the_mean_size": 33.1, "mean_absolute_difference_in_changes_between_members_as_percent_of_their_mean_size": 9.4}, "LDA against r²SCAN+rVV10": {"on_each_member's_sign": {"agree": 3, "disagree": 0}, "on_each_pair's_order": {"agree": 3, "disagree": 0}, "mean_difference": -5.1, "mean_absolute_difference_as_percent_of_the_mean_size": 10.6, "mean_absolute_difference_in_changes_between_members_as_percent_of_their_mean_size": 7.8}, "HSE06 against r²SCAN+rVV10": {"on_each_member's_sign": {"agree": 3, "disagree": 0}, "on_each_pair's_order": {"agree": 3, "disagree": 0}, "mean_difference": -24.4, "mean_absolute_difference_as_percent_of_the_mean_size": 50.6, "mean_absolute_difference_in_changes_between_members_as_percent_of_their_mean_size": 8.9}}}, {"quantity": "the tetragonal (P4₂/nmc) phase's energy over the polar phase's, in meV per formula unit", "methods_and_checks": ["DFT, from structures that the learned potential PET-MAD proposed. Each semilocal functional has its own relaxations, and any other method is a single point on those of r²SCAN+rVV10. The nearest checks against measurements follow, for r²SCAN+rVV10. The tetragonal phase's energy over the monoclinic's at 0 K, against the heats of that change in hot HfO2 and ZrO2: 28% too high on 2 values (mark 30%); the change is 98% off. This missed our marks. Whether the dopants with which one lab found a high remanent polarisation (Y, La, Sr, Ba, Nd, Sm and Er) favour polar over monoclinic HfO2, at 6.25%, more than those with a low one (Al, Ga, In, Mg, Co and Ni): 42 of 42 pairs go the right way. This met our marks. The order within either group wasn't tested. Which way HfO2's phases move with more Y, Sr, Ba, Mg or Ce, against experiment: 5 of 6 go the right way. This met our marks. The wrong one is Mg's."], "members": [{"member": "n = 0 (Hf32O64)", "r²SCAN+rVV10": 81.3, "r²SCAN": 82.7, "PBEsol": 75.3, "LDA": 68.3, "HSE06": 77.2, "RPA@r²SCAN": 74.4}, {"member": "n = 1 (Hf29Nb2CaO64)", "note": "Its own record lists a doubt. The cell that is listed as tetragonal is so only on average. It has distorted with the cell's own period, and only 34% of the Hf and Zr that could have eight bonds keep them. An undistorted tetragonal phase would lie higher.", "r²SCAN+rVV10": 52.2, "r²SCAN": 52.4, "PBEsol": 47.9, "LDA": 45.1, "HSE06": 45.3}, {"member": "n = 2 (Hf26Nb4Ca2O64)", "note": "Its own record lists a doubt. The cell that is listed as tetragonal is so only on average. It has distorted with the cell's own period, and only 19% of the Hf and Zr that could have eight bonds keep them. An undistorted tetragonal phase would lie higher.", "r²SCAN+rVV10": 41.8, "r²SCAN": 33.3, "PBEsol": 38.9, "LDA": 37.4, "HSE06": 25.3}], "agreement": {"margin": 2.0, "all methods": {"on_each_member's_sign": {"agree": 3, "disagree": 0}, "on_each_pair's_order": {"agree": 3, "disagree": 0}}, "r²SCAN against r²SCAN+rVV10": {"on_each_member's_sign": {"agree": 3, "disagree": 0}, "on_each_pair's_order": {"agree": 3, "disagree": 0}, "mean_difference": -2.3, "mean_absolute_difference_as_percent_of_the_mean_size": 5.8, "mean_absolute_difference_in_changes_between_members_as_percent_of_their_mean_size": 25.1}, "PBEsol against r²SCAN+rVV10": {"on_each_member's_sign": {"agree": 3, "disagree": 0}, "on_each_pair's_order": {"agree": 3, "disagree": 0}, "mean_difference": -4.4, "mean_absolute_difference_as_percent_of_the_mean_size": 7.5, "mean_absolute_difference_in_changes_between_members_as_percent_of_their_mean_size": 7.8}, "LDA against r²SCAN+rVV10": {"on_each_member's_sign": {"agree": 3, "disagree": 0}, "on_each_pair's_order": {"agree": 3, "disagree": 0}, "mean_difference": -8.17, "mean_absolute_difference_as_percent_of_the_mean_size": 14.0, "mean_absolute_difference_in_changes_between_members_as_percent_of_their_mean_size": 21.8}, "HSE06 against r²SCAN+rVV10": {"on_each_member's_sign": {"agree": 3, "disagree": 0}, "on_each_pair's_order": {"agree": 3, "disagree": 0}, "mean_difference": -9.17, "mean_absolute_difference_as_percent_of_the_mean_size": 15.7, "mean_absolute_difference_in_changes_between_members_as_percent_of_their_mean_size": 31.4}}}, {"quantity": "the polar phase's gap, in eV", "methods_and_checks": ["DFT, from structures that the learned potential PET-MAD proposed. Each semilocal functional has its own relaxations, and any other method is a single point on those of r²SCAN+rVV10. The gap counts a defect's level. The nearest checks against measurements follow. The HSE06 gap, against a film of Hf0.5Zr0.5O2: 6% too high on 1 value (mark 10%). This met our marks."], "members": [{"member": "n = 0 (Hf32O64)", "r²SCAN+rVV10": 4.98, "r²SCAN": 4.98, "PBEsol": 4.38, "LDA": 4.37, "HSE06": 6.14, "G₀W₀@r²SCAN": 6.47}, {"member": "n = 1 (Hf29Nb2CaO64)", "r²SCAN+rVV10": 3.5, "r²SCAN": 3.51, "PBEsol": 3.09, "LDA": 3.11, "HSE06": 4.6}, {"member": "n = 2 (Hf26Nb4Ca2O64)", "r²SCAN+rVV10": 3.45, "r²SCAN": 3.48, "PBEsol": 3.05, "LDA": 3.05, "HSE06": 4.54}], "agreement": {"margin": 0.03, "all methods": {"on_each_member's_sign": {"agree": 3, "disagree": 0}, "on_each_pair's_order": {"agree": 2, "disagree": 0, "too_close_to_tell": 1}}, "r²SCAN against r²SCAN+rVV10": {"on_each_member's_sign": {"agree": 3, "disagree": 0}, "on_each_pair's_order": {"agree": 2, "disagree": 0, "too_close_to_tell": 1}, "mean_difference": 0.0133, "mean_absolute_difference_as_percent_of_the_mean_size": 0.3, "mean_absolute_difference_in_changes_between_members_as_percent_of_their_mean_size": 2.0}, "PBEsol against r²SCAN+rVV10": {"on_each_member's_sign": {"agree": 3, "disagree": 0}, "on_each_pair's_order": {"agree": 3, "disagree": 0}, "mean_difference": -0.47, "mean_absolute_difference_as_percent_of_the_mean_size": 11.8, "mean_absolute_difference_in_changes_between_members_as_percent_of_their_mean_size": 13.1}, "LDA against r²SCAN+rVV10": {"on_each_member's_sign": {"agree": 3, "disagree": 0}, "on_each_pair's_order": {"agree": 3, "disagree": 0}, "mean_difference": -0.467, "mean_absolute_difference_as_percent_of_the_mean_size": 11.7, "mean_absolute_difference_in_changes_between_members_as_percent_of_their_mean_size": 14.4}, "HSE06 against r²SCAN+rVV10": {"on_each_member's_sign": {"agree": 3, "disagree": 0}, "on_each_pair's_order": {"agree": 3, "disagree": 0}, "mean_difference": 1.12, "mean_absolute_difference_as_percent_of_the_mean_size": 28.1, "mean_absolute_difference_in_changes_between_members_as_percent_of_their_mean_size": 4.6}}}, {"quantity": "the barrier to uniform reversal by the tetragonal structure, in meV per formula unit", "methods_and_checks": ["DFT, from structures that the learned potential PET-MAD proposed. Each semilocal functional has its own relaxations, and any other method is a single point on those of r²SCAN+rVV10. A barrier is its top over the starting state, so it leaves out the larger climb from any lower structure on the way. Barriers have no measured values. The nearest checks against measurements follow, for r²SCAN+rVV10. The steepest slope of a uniform reversal's energy against its polarisation, on the route where it's least, against the coercive fields along c of (111) HfO2 films with Ce, Y or Zr: 7.7 times as large on 5 values (mark 50%). This missed our marks. Films switch by nuclei and moving walls."], "members": [{"member": "n = 0 (Hf32O64)", "r²SCAN+rVV10": 85.6, "r²SCAN": 84.6, "PBEsol": 79.8, "LDA": 78.9, "HSE06": 80.2, "RPA@r²SCAN": 83.9}, {"member": "n = 1 (Hf29Nb2CaO64)", "r²SCAN+rVV10": 70.9, "r²SCAN": 68.4, "PBEsol": 66.5, "LDA": 66.8, "HSE06": 63.4}, {"member": "n = 2 (Hf26Nb4Ca2O64)", "r²SCAN+rVV10": 60.5, "r²SCAN": 56.8, "PBEsol": 58.3, "LDA": 56.7, "HSE06": 52.8}], "agreement": {"margin": 2.0, "all methods": {"on_each_member's_sign": {"agree": 3, "disagree": 0}, "on_each_pair's_order": {"agree": 3, "disagree": 0}}, "r²SCAN against r²SCAN+rVV10": {"on_each_member's_sign": {"agree": 3, "disagree": 0}, "on_each_pair's_order": {"agree": 3, "disagree": 0}, "mean_difference": -2.4, "mean_absolute_difference_as_percent_of_the_mean_size": 3.3, "mean_absolute_difference_in_changes_between_members_as_percent_of_their_mean_size": 10.8}, "PBEsol against r²SCAN+rVV10": {"on_each_member's_sign": {"agree": 3, "disagree": 0}, "on_each_pair's_order": {"agree": 3, "disagree": 0}, "mean_difference": -4.13, "mean_absolute_difference_as_percent_of_the_mean_size": 5.7, "mean_absolute_difference_in_changes_between_members_as_percent_of_their_mean_size": 14.3}, "LDA against r²SCAN+rVV10": {"on_each_member's_sign": {"agree": 3, "disagree": 0}, "on_each_pair's_order": {"agree": 3, "disagree": 0}, "mean_difference": -4.87, "mean_absolute_difference_as_percent_of_the_mean_size": 6.7, "mean_absolute_difference_in_changes_between_members_as_percent_of_their_mean_size": 11.6}, "HSE06 against r²SCAN+rVV10": {"on_each_member's_sign": {"agree": 3, "disagree": 0}, "on_each_pair's_order": {"agree": 3, "disagree": 0}, "mean_difference": -6.87, "mean_absolute_difference_as_percent_of_the_mean_size": 9.5, "mean_absolute_difference_in_changes_between_members_as_percent_of_their_mean_size": 9.2}}}, {"quantity": "the barrier to uniform reversal across the cation planes, in meV per formula unit", "methods_and_checks": ["DFT, from structures that the learned potential PET-MAD proposed. Each semilocal functional has its own relaxations, and any other method is a single point on those of r²SCAN+rVV10. A barrier is its top over the starting state, so it leaves out the larger climb from any lower structure on the way. Barriers have no measured values. The nearest checks against measurements follow, for r²SCAN+rVV10. The steepest slope of a uniform reversal's energy against its polarisation, on the route where it's least, against the coercive fields along c of (111) HfO2 films with Ce, Y or Zr: 7.7 times as large on 5 values (mark 50%). This missed our marks. Films switch by nuclei and moving walls."], "members": [{"member": "n = 0 (Hf32O64)", "r²SCAN+rVV10": 167.7, "r²SCAN": 182.0, "PBEsol": 170.5, "LDA": 166.2, "HSE06": 200.1, "RPA@r²SCAN": 180.2}, {"member": "n = 1 (Hf29Nb2CaO64)", "r²SCAN+rVV10": 158.9, "r²SCAN": 171.7, "PBEsol": 159.1, "LDA": 156.9, "HSE06": 187.6}, {"member": "n = 2 (Hf26Nb4Ca2O64)", "r²SCAN+rVV10": 147.1, "r²SCAN": 158.7, "PBEsol": 146.6, "LDA": 143.7, "HSE06": 173.1}], "agreement": {"margin": 2.0, "all methods": {"on_each_member's_sign": {"agree": 3, "disagree": 0}, "on_each_pair's_order": {"agree": 3, "disagree": 0}}, "r²SCAN against r²SCAN+rVV10": {"on_each_member's_sign": {"agree": 3, "disagree": 0}, "on_each_pair's_order": {"agree": 3, "disagree": 0}, "mean_difference": 12.9, "mean_absolute_difference_as_percent_of_the_mean_size": 8.2, "mean_absolute_difference_in_changes_between_members_as_percent_of_their_mean_size": 13.1}, "PBEsol against r²SCAN+rVV10": {"on_each_member's_sign": {"agree": 3, "disagree": 0}, "on_each_pair's_order": {"agree": 3, "disagree": 0}, "mean_difference": 0.833, "mean_absolute_difference_as_percent_of_the_mean_size": 0.7, "mean_absolute_difference_in_changes_between_members_as_percent_of_their_mean_size": 16.0}, "LDA against r²SCAN+rVV10": {"on_each_member's_sign": {"agree": 3, "disagree": 0}, "on_each_pair's_order": {"agree": 3, "disagree": 0}, "mean_difference": -2.3, "mean_absolute_difference_as_percent_of_the_mean_size": 1.5, "mean_absolute_difference_in_changes_between_members_as_percent_of_their_mean_size": 9.2}, "HSE06 against r²SCAN+rVV10": {"on_each_member's_sign": {"agree": 3, "disagree": 0}, "on_each_pair's_order": {"agree": 3, "disagree": 0}, "mean_difference": 29.0, "mean_absolute_difference_as_percent_of_the_mean_size": 18.4, "mean_absolute_difference_in_changes_between_members_as_percent_of_their_mean_size": 31.1}}}, {"quantity": "the barrier on the lowest free path found, in meV per formula unit", "methods_and_checks": ["DFT, from structures that the learned potential PET-MAD proposed. Each semilocal functional has its own relaxations, and any other method is a single point on those of r²SCAN+rVV10. A barrier is its top over the starting state, so it leaves out the larger climb from any lower structure on the way. On a free path the rows of atoms needn't reverse in step, so its barrier depends on the cell's size. The main method is r²SCAN+rVV10. The other methods have only the saddle that is highest in the main one. Barriers have no measured values. The nearest checks against measurements follow, for r²SCAN+rVV10. The steepest slope of a uniform reversal's energy against its polarisation, on the route where it's least, against the coercive fields along c of (111) HfO2 films with Ce, Y or Zr: 7.7 times as large on 5 values (mark 50%). This missed our marks. Films switch by nuclei and moving walls."], "members": [{"member": "n = 0 (Hf32O64)", "r²SCAN+rVV10": 60.9, "r²SCAN": 65.4, "PBEsol": 60.0, "LDA": 59.7}, {"member": "n = 1 (Hf29Nb2CaO64)", "r²SCAN+rVV10": 56.7, "r²SCAN": 60.9, "PBEsol": 55.6, "LDA": 55.4}, {"member": "n = 2 (Hf26Nb4Ca2O64)", "r²SCAN+rVV10": 45.6, "r²SCAN": 43.5, "PBEsol": 42.5, "LDA": 42.4}]}, {"quantity": "the polarisation that reverses by the tetragonal structure, in μC/cm²", "methods_and_checks": ["DFT, from structures that the learned potential PET-MAD proposed. Each semilocal functional has its own relaxations, and any other method is a single point on those of r²SCAN+rVV10. The nearest checks against measurements follow, for r²SCAN+rVV10. The polarisation by the tetragonal route, against spontaneous ones inferred from Y-doped HfO2 films: 12% off on 3 values (mark 20%). This met our marks. That polarisation, against √3 times the remanent one of (111) HfO2 films with Ce, Y or Zr: 2.1 times as large on 5 values (mark 20%); the changes are 46% off; 2 of 2 go the right way. This missed our marks. A remanent value counts only the part of a film that is polar and switches."], "members": [{"member": "n = 0 (Hf32O64)", "r²SCAN+rVV10": 53.9, "r²SCAN": 52.2, "PBEsol": 54.4, "LDA": 56.9}, {"member": "n = 1 (Hf29Nb2CaO64)", "r²SCAN+rVV10": 54.3, "r²SCAN": 52.1, "PBEsol": 54.6, "LDA": 57.1}, {"member": "n = 2 (Hf26Nb4Ca2O64)", "r²SCAN+rVV10": 52.8, "r²SCAN": 50.4, "PBEsol": 53.1, "LDA": 55.7}], "agreement": {"margin": 0.3, "all methods": {"on_each_member's_sign": {"agree": 3, "disagree": 0}, "on_each_pair's_order": {"agree": 2, "disagree": 0, "too_close_to_tell": 1}}, "r²SCAN against r²SCAN+rVV10": {"on_each_member's_sign": {"agree": 3, "disagree": 0}, "on_each_pair's_order": {"agree": 2, "disagree": 0, "too_close_to_tell": 1}, "mean_difference": -2.1, "mean_absolute_difference_as_percent_of_the_mean_size": 3.9, "mean_absolute_difference_in_changes_between_members_as_percent_of_their_mean_size": 46.7}, "PBEsol against r²SCAN+rVV10": {"on_each_member's_sign": {"agree": 3, "disagree": 0}, "on_each_pair's_order": {"agree": 2, "disagree": 0, "too_close_to_tell": 1}, "mean_difference": 0.367, "mean_absolute_difference_as_percent_of_the_mean_size": 0.7, "mean_absolute_difference_in_changes_between_members_as_percent_of_their_mean_size": 13.3}, "LDA against r²SCAN+rVV10": {"on_each_member's_sign": {"agree": 3, "disagree": 0}, "on_each_pair's_order": {"agree": 2, "disagree": 0, "too_close_to_tell": 1}, "mean_difference": 2.9, "mean_absolute_difference_as_percent_of_the_mean_size": 5.4, "mean_absolute_difference_in_changes_between_members_as_percent_of_their_mean_size": 13.3}}}, {"quantity": "the polarisation that reverses across the cation planes, in μC/cm²", "methods_and_checks": ["DFT, from structures that the learned potential PET-MAD proposed. Each semilocal functional has its own relaxations, and any other method is a single point on those of r²SCAN+rVV10. The nearest checks against measurements follow, for r²SCAN+rVV10. The polarisation by the tetragonal route, against spontaneous ones inferred from Y-doped HfO2 films: 12% off on 3 values (mark 20%). This met our marks. That polarisation, against √3 times the remanent one of (111) HfO2 films with Ce, Y or Zr: 2.1 times as large on 5 values (mark 20%); the changes are 46% off; 2 of 2 go the right way. This missed our marks. A remanent value counts only the part of a film that is polar and switches."], "members": [{"member": "n = 0 (Hf32O64)", "r²SCAN+rVV10": 68.2, "r²SCAN": 69.3, "PBEsol": 67.7, "LDA": 67.4}, {"member": "n = 1 (Hf29Nb2CaO64)", "r²SCAN+rVV10": 67.6, "r²SCAN": 69.1, "PBEsol": 67.5, "LDA": 67.0}, {"member": "n = 2 (Hf26Nb4Ca2O64)", "r²SCAN+rVV10": 69.3, "r²SCAN": 70.9, "PBEsol": 69.2, "LDA": 68.8}], "agreement": {"margin": 0.3, "all methods": {"on_each_member's_sign": {"agree": 3, "disagree": 0}, "on_each_pair's_order": {"agree": 2, "disagree": 0, "too_close_to_tell": 1}}, "r²SCAN against r²SCAN+rVV10": {"on_each_member's_sign": {"agree": 3, "disagree": 0}, "on_each_pair's_order": {"agree": 2, "disagree": 0, "too_close_to_tell": 1}, "mean_difference": 1.4, "mean_absolute_difference_as_percent_of_the_mean_size": 2.0, "mean_absolute_difference_in_changes_between_members_as_percent_of_their_mean_size": 29.4}, "PBEsol against r²SCAN+rVV10": {"on_each_member's_sign": {"agree": 3, "disagree": 0}, "on_each_pair's_order": {"agree": 2, "disagree": 0, "too_close_to_tell": 1}, "mean_difference": -0.233, "mean_absolute_difference_as_percent_of_the_mean_size": 0.3, "mean_absolute_difference_in_changes_between_members_as_percent_of_their_mean_size": 23.5}, "LDA against r²SCAN+rVV10": {"on_each_member's_sign": {"agree": 3, "disagree": 0}, "on_each_pair's_order": {"agree": 3, "disagree": 0}, "mean_difference": -0.633, "mean_absolute_difference_as_percent_of_the_mean_size": 0.9, "mean_absolute_difference_in_changes_between_members_as_percent_of_their_mean_size": 17.6}}}]}